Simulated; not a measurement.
{"formula": "YRh2Al10", "space_group": "Cmcm", "property": "plasma frequency and Fermi velocity", "method": {"name": "r²SCAN", "program": "The DFT code and BoltzTraP2 26.3.1", "known_error": "In our tests on 28 metals, its plasma frequencies missed the measured ones by 13% in the median and were mostly too high, most of all in the magnets Fe and FeSn, at 1.7 and 2.6 times the measured."}, "notes": ["BoltzTraP2 interpolated the bands from 640 irreducible k-points. The sums over the Fermi surface are at 300 K, without spin–orbit coupling. The plasma frequency is Drude's, unscreened. All electrons are taken to have one mean free path λ, which isn't calculated. Correlations that make electrons heavier are left out."], "structure": {"cell": {"a": 8.984, "b": 10.213, "c": 9.085}, "sites": [["Y", "4c", 0, 0.1269, 0.25], ["Rh", "8d", 0.25, 0.25, 0], ["Al", "8e", 0.2221, 0, 0], ["Al", "8f", 0, 0.1553, 0.6016], ["Al", "8f", 0, 0.3791, 0.0535], ["Al", "8g", 0.1471, 0.6274, 0.25], ["Al", "8g", 0.2291, 0.368, 0.25]], "relaxed_in": "r²SCAN", "starting_structure": "a calculated one from the Alexandria database"}, "values": {"plasma_frequency_eV": 2.62, "rms_fermi_velocity_1e5_m_per_s": 3.67, "resistivity_times_mean_free_path_1e-16_ohm_m2": 29.4, "lowest_plasma_frequency_eV": 2.19, "highest_plasma_frequency_eV": 2.97, "resistivity_times_mean_free_path_along_best_axis_1e-16_ohm_m2": 22.6, "resistivity_times_mean_free_path_along_worst_axis_1e-16_ohm_m2": 40.6}, "ground_state": {"method": "r²SCAN", "program": "dft", "energy_above_hull_meV_per_atom": 0, "magnetic_order": "none"}, "notes_on_the_results": {"notes": ["The plasma frequency is 2.97 eV along c, 2.64 along a and 2.19 along b, with a root mean square of 2.62. On their own k-mesh, these sums have 0.31 states per eV and atom at the Fermi level.", "The resistivity times λ is 22.6 × 10⁻¹⁶ Ω m² along c, 30.3 along a and 40.6 along b, with a harmonic mean of 29.4."]}, "run_times": {"this_property": ["r²SCAN single point with band energies, 7 runs (26 atoms, 108 k-points): from 13 s (bands at 42 k-points) to 87 s (bands at 640 k-points) on 16 vCPUs (Intel Xeon), summing to 5.1 min.", "BoltzTraP2, band interpolation and Boltzmann transport, 4 runs (26 atoms, 6 bands): from 3 s (42 irreducible k-points) to 5 s (640 irreducible k-points) on 4 vCPUs (AMD EPYC), summing to 14 s.", "Together these used 83 vCPU-minutes."]}}